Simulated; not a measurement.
{"formula": "Sr3Ca3Pd4", "space_group": "Amm2", "property": "Bader charges", "method": {"name": "r²SCAN, with Bader's analysis of the density", "program": "our DFT code", "known_error": "In our tests on over 100 crystals, our DFT code's and VASP's mean charges of an element differed by 0.01 e in the median, and by about 0.3 e at most, in perchlorates, where our DFT code's match a calculation with all the electrons."}, "notes": ["Sites are numbered by element in the order of the structure's list, and are given only where an element's atoms differ by 0.05 e or more.", "A Bader charge is not an oxidation state: in a salt it's usually smaller, and in an alloy it also counts how the atoms share the space.", "Our own script averages the atoms' charges, and gives any maximum of the density on a bond between two like atoms of a non-metal or metalloid to those atoms.", "Electrons between the atoms, as in an electride, count as an atom's unless the density has a maximum there."], "values": {"mean_charges_e": {"Sr": 0.98, "Ca": 1.3, "Pd": -1.7}, "charges_of_unlike_sites_e": {"Sr1": 1.22, "Sr2": 0.85}, "mean_basin_volumes_Å3": {"Sr": 25.5, "Ca": 16.3, "Pd": 37.6}}, "structure": {"cell": {"a": 4.276, "b": 11.335, "c": 11.378}, "sites": [["Sr", "2a", 0, 0, 0], ["Sr", "4e", 0.5, 0.2475, 0.4066], ["Ca", "2a", 0, 0, 0.3172], ["Ca", "4d", 0, 0.1565, 0.6567], ["Pd", "2b", 0.5, 0, 0.5306], ["Pd", "2b", 0.5, 0, 0.7747], ["Pd", "4e", 0.5, 0.126, 0.1634]], "relaxed_in": "r²SCAN", "starting_structure": "a calculated one from the Alexandria database"}, "ground_state": {"method": "r²SCAN", "program": "our DFT code", "energy_above_hull_meV_per_atom": 64, "magnetic_order": "none"}, "run_times": {"this_property": ["Our DFT code, r²SCAN single point with Bader charges (10 atoms, 288 k-points): 28 s on 4 vCPUs (AMD EPYC)."]}}